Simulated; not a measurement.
{"formula": "CoGa2S4", "space_group": "I-42m", "property": "orbital make-up of the electronic states", "method": {"name": "r²SCAN, with Löwdin's projections of the states", "program": "our DFT code", "known_error": "In our tests on 61 crystals, our DFT code and VASP agreed within 0.05 eV on a centre and 1 point on a share nine times in ten, but another choice of orbitals often changes a share by 10 to 60% of itself, and typically moves a centre by 0.1 eV, or by 0.3 for an early metal's d and 0.7 for a metal's p."}, "notes": ["Our DFT code projects the states on free atoms' orbitals, made orthogonal by Löwdin's method, and our own script averages over energy, so counts and shares are approximate.", "A shell's centre is the mean energy of the middle 80% of its filled states, over all its element's atoms, and its marks are the means around their 10% and 90% points. Its count includes its share of the bonds, so a formally empty shell has one too.", "Energies are from the valence-band top, and states are counted down to −12 eV, or −17 for Ga 4s, Ga 4p and S 3p. A shell may have gaps between its marks, so its centre is a mean and needn't be a level. Weight in a distant band can pull a mark far out, and the centre too.", "The shares of the highest filled and the lowest empty state are means over any states that are degenerate with them. Those within 0.3 eV can differ, since a flatter band nearby can outweigh that state.", "The rest of the states lies in shells that aren't named, such as most elements' outer s, or in no orbital, as between the atoms. Most metals' empty p shells aren't projected on, so their neighbours' counts and shares take in part of that weight.", "The remaining notes are on the crystal's structure and ground state.", "r²SCAN can choose the wrong magnetic order, or give one to a crystal that really has none."], "caution": "The crystal's structure or ground state is in some doubt; see the notes after the results.", "structure": {"cell": {"a": 5.18, "c": 10.723}, "sites": [["Co", "2a", 0, 0, 0], ["Ga", "4d", 0, 0.5, 0.25], ["S", "8i", 0.2438, 0.2438, 0.3787]], "relaxed_in": "r²SCAN", "starting_structure": "a calculated one from the Alexandria database"}, "values": {"filled_shells": {"Co 3d": {"electrons_per_atom": 7.4, "centre_eV": -2.29, "lower_mark_eV": -4.4, "upper_mark_eV": -0.4}, "Ga 4s": {"electrons_per_atom": 1.0, "centre_eV": -7.84, "lower_mark_eV": -13.7, "upper_mark_eV": -4.4}, "Ga 4p": {"electrons_per_atom": 1.7, "centre_eV": null, "lower_mark_eV": null, "upper_mark_eV": -2.0}, "S 3p": {"electrons_per_atom": 4.7, "centre_eV": -2.93, "lower_mark_eV": -5.8, "upper_mark_eV": -0.8}}, "shares_within_0.3_eV_of_the_valence_band_top_percent": {"Co 3d": 57, "S 3p": 38, "Ga 4p": 2, "Ga 4s": 1, "the rest": 3}, "shares_within_0.3_eV_of_the_conduction_band_bottom_percent": {"Co 3d": 70, "S 3p": 16, "Ga 4p": 5, "Ga 4s": 2, "the rest": 7}, "shares_of_the_highest_filled_state_percent": {"Co 3d": 51, "S 3p": 45, "Ga 4p": 2, "the rest": 2}, "shares_of_the_lowest_empty_state_percent": {"Co 3d": 68, "S 3p": 14, "Ga 4p": 10, "Ga 4s": 1, "the rest": 6}}, "ground_state": {"method": "r²SCAN", "program": "our DFT code", "energy_above_hull_meV_per_atom": 6, "magnetic_order": "antiferromagnetic"}, "notes_on_the_results": {"notes": ["Part of Ga 4p lies far down, among the s bands, which pull its lower mark down to −13.2 eV, and can pull its centre too, which comes out at −6.42 eV, so neither is given as a value.", "The remaining notes are on the crystal's structure and ground state.", "The crystal lies 6 meV per atom above another structure of this formula, one from the Materials Project in space group I-4.", "Without a U, the gap in r²SCAN of a compound with moments on an open d shell can be several times too narrow."]}, "run_times": {"this_property": ["Our DFT code, r²SCAN single point with density of states (14 atoms, 6×6×6 k-mesh, 12×12×12 k-mesh for the density of states, spin-polarised): 2.7 min on 16 vCPUs (Intel Xeon)."]}}